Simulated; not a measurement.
{"formula": "Ca3Co(SeO3)4", "space_group": "I4_1/a", "property": "refractive index and optical absorption", "method": {"name": "r²SCAN+U by independent particles, moved to HSE06's gap, without excitons, local fields, phonons or spin–orbit coupling", "program": "dft", "known_error": "We have no test on magnets, and in our tests on 54 other crystals with direct gaps over 1.2 eV, it missed the refractive index measured below the gap by 3% on average."}, "notes": ["In a magnet one shift for all transitions is crude, and those within an ion's own shell, which colour many such crystals, are missing.", "The onsets share the error of HSE06's gap. In our tests on 44 magnetic insulators of 3d metals, HSE06 missed the measured gap, mostly an edge of absorption, by 0.7 eV on average, and was usually too wide.", "Coordinates of k are in the reciprocal axes of the conventional cell.", "The remaining notes are on the crystal's structure and ground state.", "In our tests on oxides, the gap in r²SCAN with a U missed measured ones by 0.5 eV on average, and was about as often too wide as too narrow.", "r²SCAN+U can choose the wrong magnetic order, or give one to a crystal that really has none."], "caution": "The crystal's structure or ground state is in some doubt; see the notes after the results.", "structure": {"origin_choice": 2, "cell": {"a": 7.589, "c": 22.575}, "sites": [["Ca", "4a", 0, 0.25, 0.125], ["Ca", "8e", 0, 0.25, 0.3009], ["Co", "4b", 0, 0.25, 0.625], ["Se", "16f", 0.1689, 0.0703, 0.4414], ["O", "16f", 0.0825, 0.446, 0.8752], ["O", "16f", 0.0991, 0.0599, 0.6746], ["O", "16f", 0.1283, 0.3948, 0.0306]], "relaxed_in": "r²SCAN+U (U = 2.3 eV on Co)", "starting_structure": "a calculated one from the Materials Project"}, "values": {"refractive_index_at_long_wavelengths": 1.74, "electronic_permittivity": 3.03, "refractive_index_at_589_nm": 1.77, "refractive_index_at_589_nm_by_polarisation": {"across c": 1.77, "along c": 1.76}, "birefringence_at_long_wavelengths": 0.008, "birefringence_at_589_nm": 0.01, "abbe_number": 39, "onset_of_direct_absorption_at_1_per_μm_eV": 5.27, "onset_above_band_gap_eV": 0.53, "onset_of_direct_absorption_at_10_per_μm_eV": 6.0, "direct_absorption_at_589_nm_per_μm": 0, "efficiency_of_an_ideal_solar_cell_0.5_μm_thick_by_direct_absorption_percent": 0.0}, "ground_state": {"method": "r²SCAN+U", "program": "dft", "energy_above_hull_meV_per_atom": 0, "magnetic_order": "ferromagnetic", "kind_of_order_is_decided_in_this_method": false}, "notes_on_the_results": {"notes": ["Every transition is moved up by 1.03 eV, which makes the least direct gap 4.75 eV, as in HSE06. That is also its band gap.", "The transition across r²SCAN+U's least direct gap, at a point near k = (0.43, 0.43, 0), is forbidden or nearly so: its Kane energy 2|p|²/m is under 0.01 eV. The first transition at that point whose mean Kane energy is 1 eV or more lies 1.66 eV higher.", "Direct absorption that is under 1 per μm, but can still matter in a thick piece, begins at the least direct gap of 4.75 eV.", "Some polarisation reaches 1 per μm at 4.82 eV, and each has done so by 5.26 eV. But they don't all reach it at once until 5.60 eV. By axis, it is first reached at 5.26 eV across c and 4.82 eV along c.", "Up to 12 eV, the mean ε₂, smoothed, has peaks of 3.5 at 7.4 eV and 3.9 at 11.6 eV.", "The remaining notes are on the crystal's structure and ground state.", "The magnetic order is undecided, since the lowest states are too close to rank with confidence.", "The gap depends on the order: in r²SCAN+U and on the same k-points, another state, with opposed spins and no net moment, has a gap that is 0.06 eV wider."]}, "run_times": {"this_property": ["HSE06 single point with band energies (40 atoms, 9 k-points, bands at 7 k-points, spin-polarised): 97 s on 32 vCPUs (AMD EPYC).", "r²SCAN+U single point with independent-particle optics, 2 runs (40 atoms, 75 k-points, spin-polarised): 1.9 min (1 k-point for the optics, 113 empty bands) and 30 min (172 empty bands) on 16 vCPUs (AMD EPYC).", "Together these used 9.4 vCPU-hours."]}}